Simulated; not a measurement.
{"material": "amorphous Ge₁₃Sn₁₃Si₁₁Te₆₃", "nominal_atomic_percent": {"Ge": 13.0, "Si": 11.0, "Sn": 13.0, "Te": 63.0}, "how_its_cells_were_made": "A learned potential (a NEP) cooled 6 melts of about 100 atoms (starting temperature 1200 K) at 0.7 K/ps, under 0.3 GPa, and another, PET-MAD, annealed them. VASP, in r²SCAN+rVV10 without spin, then relaxed each glass's atoms and volume at 0 K. The melts were cooled under a load, which was chosen to bring six trial glasses near their measured densities. So fast a quench leaves more disorder than a real glass has, and the composition may really crystallise or unmix.", "cell": "Number 5 of 6. One cell's values scatter about the glass's.", "atoms_in_the_cell": {"Ge": 13, "Si": 11, "Sn": 13, "Te": 63}, "structure": {"method": "A learned potential's quench, last relaxed in r²SCAN+rVV10 by our DFT code.", "cubic_cell_side_angstrom": 15.044, "positions_angstrom": {"Ge": [[0.24, 9.21, 9.02], [9.97, 9.88, 12.2], [12.83, 5.53, 4.97], [6.49, 6.98, 9.05], [11.26, 12.33, 5.14], [13.84, 1.51, 1.97], [5.68, 1.36, 5.51], [11.57, 4.81, 2.91], [11.41, 2.54, 11.58], [2.38, 7.99, 3.65], [4.01, 7.25, 0.35], [3.24, 14.53, 12.3], [13.66, 5.15, 10.42]], "Si": [[1.44, 12.1, 9.94], [9.31, 13.39, 6.11], [6.33, 8.96, 2.98], [13.33, 2.72, 7.95], [2.42, 0.72, 2.38], [5.3, 4.44, 7.51], [8.15, 1.52, 13.19], [3.36, 12.82, 8.84], [9.39, 7.54, 11.88], [1.66, 14.04, 1.0], [6.79, 9.46, 14.14]], "Sn": [[2.07, 13.07, 5.45], [13.2, 12.84, 2.01], [7.98, 5.03, 4.82], [3.49, 7.83, 10.79], [7.74, 2.05, 1.67], [0.78, 1.41, 10.18], [5.32, 1.09, 9.46], [1.16, 4.4, 2.64], [0.13, 6.48, 6.6], [9.81, 9.78, 8.47], [9.07, 14.41, 9.74], [11.55, 1.52, 14.54], [10.55, 8.57, 4.3]], "Te": [[12.82, 2.87, 5.53], [7.58, 3.41, 7.24], [8.01, 11.95, 7.69], [5.96, 9.26, 10.04], [0.6, 1.47, 3.95], [8.49, 14.31, 1.87], [5.81, 3.13, 3.47], [7.71, 9.2, 5.03], [12.79, 12.08, 14.14], [13.24, 3.97, 0.99], [2.33, 8.07, 7.93], [13.34, 8.01, 3.05], [7.71, 7.11, 13.74], [3.01, 2.76, 1.02], [0.23, 9.05, 4.8], [11.32, 3.68, 9.11], [3.58, 2.94, 6.45], [4.23, 5.34, 13.65], [0.72, 13.83, 11.65], [4.86, 4.99, 9.96], [9.95, 0.48, 7.21], [11.92, 10.22, 6.51], [7.95, 2.1, 10.76], [0.43, 4.04, 8.49], [8.96, 6.29, 9.73], [9.8, 2.98, 3.69], [5.54, 6.76, 6.51], [2.51, 14.97, 7.87], [11.46, 0.34, 2.23], [1.26, 10.02, 11.38], [0.56, 6.59, 11.87], [13.35, 13.79, 5.0], [7.49, 13.55, 4.33], [4.11, 11.46, 6.93], [1.58, 4.61, 13.6], [3.65, 2.02, 11.68], [5.05, 13.3, 10.73], [14.02, 2.92, 12.15], [14.78, 11.66, 8.12], [5.93, 6.65, 2.02], [11.46, 11.08, 10.52], [13.5, 0.27, 8.61], [4.06, 10.02, 3.48], [1.52, 7.29, 1.22], [3.59, 13.31, 14.58], [10.85, 11.26, 2.78], [13.4, 8.04, 13.29], [11.45, 6.14, 12.62], [11.77, 14.98, 10.99], [7.79, 11.23, 12.67], [9.68, 14.52, 13.39], [11.28, 9.8, 14.53], [6.02, 1.39, 14.46], [7.5, 10.43, 1.31], [4.25, 9.5, 14.05], [10.62, 6.3, 6.2], [14.79, 0.2, 14.85], [10.38, 6.84, 1.82], [1.04, 11.96, 2.22], [2.92, 5.65, 4.76], [13.24, 7.67, 8.63], [9.3, 3.4, 14.61], [4.15, 14.61, 3.81]]}}, "density": {"method": "The volume that VASP's r²SCAN+rVV10 gave after the learned potential's quench.", "known_error": "It was about 4% under the measured density in 32 chalcogenide glasses and films.", "g_per_cm3": 5.28}, "thermal_conductivity": {"method": "Calculated by the harmonic theory of Allen and Feldman, in r²SCAN+rVV10 without spin, by our plane-wave PAW DFT code. That relaxed the cell's atoms again at its volume, to 0.003 eV/Å, and found its force constants by perturbation theory, at 300 eV and Γ. They were interpolated to 4×4×4 wavevectors. The long-ranged forces of the Born charges are left out in this cell, where the filled and empty levels at that k-point, which may be a defect's, lie within 0.5 eV, and the levels there are smeared by 0.05 eV. A mode's diffusivity sums its couplings to the others by the heat flux, and we gave that sum's delta function a Gaussian's standard deviation of 0.3 meV, which is four spacings of the lower half of the modes. The modes have Bose–Einstein statistics, and the structure is frozen at every temperature. Anharmonicity, the long free paths of sound waves, any electrons' heat and a film's interfaces are left out.", "known_error": "It usually reads low, and it failed its check on changes. For about 35 chalcogenide glasses and films at room temperature, it gave a median of about 0.75 of the measured value, and 0.6 to 1.15 for eight in ten. Most bulk selenides read about 0.7, as did Ge₂Sb₂Te₅, the best-measured film, while one laboratory's films and two Te-rich glasses mostly read high. It followed the changes among bulk Ge–Ga–Se glasses, but among like tellurides it did worse than assuming none. Other temperatures are unchecked, and many such glasses soften or crystallise below 600 K.", "at_300_k_w_per_m_k": 0.135, "along_x_y_and_z_at_300_k_w_per_m_k": [0.141, 0.124, 0.141], "by_temperature_w_per_m_k": {"100 K": 0.128, "150 K": 0.132, "200 K": 0.134, "250 K": 0.135, "300 K": 0.135, "400 K": 0.136, "500 K": 0.136, "600 K": 0.136}}, "run_times": ["r²SCAN+rVV10 relaxation, perturbation theory and Allen–Feldman sums in our DFT code (100 atoms): 2,522 s on 16 vCPUs (AMD EPYC)."]}